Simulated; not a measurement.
{"formula": "C11H17NO9Zn", "space_group": "P1", "property": "Bader charges", "method": {"name": "r²SCAN+rVV10, with Bader's analysis of the density", "program": "our DFT code", "known_error": "In our tests on over 100 crystals, our DFT code's and VASP's mean charges of an element differed by 0.01 e in the median, and by about 0.3 e at most, in perchlorates, where our DFT code's match a calculation with all the electrons."}, "notes": ["Sites are numbered by element in the order of the structure's list, and are given only where an element's atoms differ by 0.05 e or more.", "A Bader charge is not an oxidation state: in a salt it's usually smaller, and in an alloy it also counts how the atoms share the space.", "Our own script averages the atoms' charges, and gives any maximum of the density on a bond between two like atoms of a non-metal or metalloid to those atoms.", "The remaining notes are on the crystal's structure and ground state.", "The gap in r²SCAN+rVV10 is typically 20 to 30% too narrow, by our tests."], "values": {"mean_charges_e": {"N": -1.32, "H": 0.36, "Zn": 1.42, "C": 0.47, "O": -1.26}, "charges_of_unlike_sites_e": {"H1": 0.05, "H2": 0.1, "H3": 0.07, "H4": 0.51, "H5": 0.65, "H6": 0.63, "H7": 0.64, "H8": 0.08, "H9": 0.61, "H10": 0.64, "H11": 0.64, "H12": 0.08, "H13": 0.09, "H14": 0.64, "H15": 0.08, "H16": 0.08, "H17": 0.65, "H18": 0.1, "H19": 0.63, "H20": 0.63, "H21": 0.63, "H22": 0.03, "H23": 0.05, "H24": 0.65, "H25": 0.08, "H26": 0.03, "H27": 0.07, "H28": 0.64, "H29": 0.03, "H30": 0.03, "H31": 0.64, "H32": 0.65, "H33": 0.64, "H34": 0.51, "C1": 0.4, "C2": 1.49, "C3": -0.03, "C4": -0.03, "C5": -0.01, "C6": 1.5, "C7": -0.02, "C8": -0.04, "C9": -0.02, "C10": -0.04, "C11": -0.03, "C12": 1.71, "C13": -0.01, "C14": -0.03, "C15": -0.02, "C16": -0.04, "C17": -0.02, "C18": 1.7, "C19": 0.39, "C20": 1.7, "C21": 1.7, "C22": -0.02, "O1": -1.26, "O2": -1.27, "O3": -1.27, "O4": -1.25, "O5": -1.23, "O6": -1.25, "O7": -1.29, "O8": -1.27, "O9": -1.26, "O10": -1.26, "O11": -1.25, "O12": -1.29, "O13": -1.25, "O14": -1.27, "O15": -1.26, "O16": -1.26, "O17": -1.27, "O18": -1.27}, "mean_basin_volumes_Å3": {"N": 13.2, "H": 3.9, "Zn": 9.4, "C": 8.8, "O": 17.2}}, "structure": {"cell": {"a": 8.612, "b": 9, "c": 9.802, "alpha": 85.94, "beta": 80.64, "gamma": 72.07}, "sites": [["N", "1a", -0.0016, 0.002, 0.0016], ["N", "1a", 0.1811, 0.2469, 0.1106], ["H", "1a", 0.0361, 0.5464, 0.0538], ["H", "1a", 0.0532, 0.9018, 0.2537], ["H", "1a", 0.1297, 0.4006, 0.2709], ["H", "1a", 0.1525, 0.2405, 0.0143], ["H", "1a", 0.1885, 0.6261, 0.7703], ["H", "1a", 0.1673, 0.9136, 0.7009], ["H", "1a", 0.2254, 0.1403, 0.5948], ["H", "1a", 0.2111, 0.734, 0.4205], ["H", "1a", 0.2577, 0.2456, 0.4698], ["H", "1a", 0.3059, 0.5334, 0.6407], ["H", "1a", 0.308, 0.896, 0.5748], ["H", "1a", 0.3489, 0.5982, 0.9262], ["H", "1a", 0.3625, 0.1748, 0.8725], ["H", "1a", 0.5003, 0.6843, 0.4993], ["H", "1a", 0.5005, 0.4248, 0.0998], ["H", "1a", 0.5065, 0.8536, 0.208], ["H", "1a", 0.5187, 0.0638, 0.3258], ["H", "1a", 0.5614, 0.9944, 0.7094], ["H", "1a", 0.5614, 0.3481, 0.592], ["H", "1a", 0.5986, 0.7677, 0.5735], ["H", "1a", 0.603, 0.9204, 0.4124], ["H", "1a", 0.6407, 0.2532, 0.9273], ["H", "1a", 0.677, 0.1173, 0.0681], ["H", "1a", 0.7212, 0.2547, 0.6576], ["H", "1a", 0.7109, 0.6713, 0.0398], ["H", "1a", 0.7542, 0.2782, 0.0559], ["H", "1a", 0.8614, 0.019, 0.8428], ["H", "1a", 0.8672, 0.8997, 0.5626], ["H", "1a", 0.8784, 0.58, 0.1993], ["H", "1a", 0.883, 0.4523, 0.0668], ["H", "1a", 0.9195, 0.6233, 0.5392], ["H", "1a", 0.951, 0.4618, 0.4672], ["H", "1a", 1.0084, 0.9818, 0.5355], ["H", "1a", 0.9876, 0.046, 0.0971], ["Zn", "1a", 0.064, 0.4217, 0.6876], ["Zn", "1a", 0.73, 0.1603, 0.424], ["C", "1a", 0.0632, 0.357, 0.2052], ["C", "1a", 0.1012, 0.8607, 0.9677], ["C", "1a", 0.1532, 0.8002, 0.2163], ["C", "1a", 0.1918, 0.7634, 0.076], ["C", "1a", 0.2425, 0.7047, 0.3123], ["C", "1a", 0.3066, 0.137, 0.1564], ["C", "1a", 0.3183, 0.6277, 0.0345], ["C", "1a", 0.3687, 0.5692, 0.2705], ["C", "1a", 0.4041, 0.531, 0.131], ["C", "1a", 0.4204, 0.026, 0.0526], ["C", "1a", 0.4347, 0.0636, 0.9112], ["C", "1a", 0.4666, 0.4626, 0.3717], ["C", "1a", 0.5202, 0.8838, 0.0988], ["C", "1a", 0.5484, 0.9612, 0.8179], ["C", "1a", 0.6339, 0.7819, 0.0053], ["C", "1a", 0.6501, 0.8201, 0.8644], ["C", "1a", 0.7292, 0.193, 0.9958], ["C", "1a", 0.7779, 0.7133, 0.7639], ["C", "1a", 0.8883, 0.0968, 0.9101], ["C", "1a", 0.9465, 0.2819, 0.2974], ["C", "1a", 0.9574, 0.2122, 0.8184], ["C", "1a", 0.9583, 0.4926, 0.1263], ["O", "1a", 0.0729, 0.2554, 0.8511], ["O", "1a", 0.1198, 0.8101, 0.8483], ["O", "1a", 0.1943, 0.9589, 0.6092], ["O", "1a", 0.2325, 0.5239, 0.7262], ["O", "1a", 0.2461, 0.2414, 0.57], ["O", "1a", 0.3278, 0.1296, 0.28], ["O", "1a", 0.4553, 0.5111, 0.493], ["O", "1a", 0.5112, 0.787, 0.5157], ["O", "1a", 0.5562, 0.3309, 0.3292], ["O", "1a", 0.6244, 0.0105, 0.3603], ["O", "1a", 0.6281, 0.2427, 0.6169], ["O", "1a", 0.7814, 0.7559, 0.6363], ["O", "1a", 0.8732, 0.5906, 0.8078], ["O", "1a", 0.8748, 0.3427, 0.411], ["O", "1a", 0.8907, 0.2707, 0.7143], ["O", "1a", 0.9077, 0.9768, 0.5041], ["O", "1a", 0.9146, 0.1665, 0.2549], ["O", "1a", 1.0076, 0.5273, 0.506]], "relaxed_in": "r²SCAN+rVV10", "starting_structure": "a measured one from the Crystallography Open Database"}, "ground_state": {"method": "r²SCAN+rVV10", "program": "our DFT code", "energy_above_hull_meV_per_atom": 110, "magnetic_order": "none"}, "notes_on_the_results": {"notes": ["The basins leave out 5% of the cell, where the density is under 0.001 electrons per bohr³."]}, "run_times": {"this_property": ["Our DFT code, r²SCAN+rVV10 single point with Bader charges (78 atoms, 64 k-points): 97 s on 16 vCPUs (AMD EPYC)."]}}